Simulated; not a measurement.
{"formula": "PrBO3", "space_group": "Pnma", "property": "point defect", "of": {"defect": "Si on B's site"}, "method": {"name": "r²SCAN supercell at one k-point, searched from several starting structures in PBEsol, corrected for its size, and set against HSE06's band edges", "program": "VASP 6.6.1, with our DFT code for the band edges and the permittivity, and pydefect 0.10.1 for the correction"}, "notes": ["Charges from +1 to −1 were calculated, in a supercell of 80 atoms whose images lie 10.1 Å apart. There, at one mean-value k-point, away from Γ, VASP relaxed eleven defect structures with PBEsol, and then, with r²SCAN, the best at each charge that the defect held. A relaxation stops, often at its first step in the second functional, once it is predicted to gain under 4 meV more in the first or 8 meV in the second, and that gain is counted. One that runs out of steps may have up to 50 meV left. The size correction (after Kumagai and Oba) uses a static permittivity of 11.2 to 14.6 by axis.", "Aligned by the mean electrostatic potential, HSE06's valence-band top lies 0.80 eV below r²SCAN's, and its conduction-band bottom 0.31 eV above r²SCAN's, whose gap is 5.24 eV with the supercell's settings. The 4f electrons of Pr are held in the core, so any band edge, level or trapping that they would bring is left out. Unless it is said below, a deep level stays put while those edges move, so its depth changes by that edge's shift.", "The competing phases have Pr only as trivalent, so a real phase with another valence could raise the defect's least cost.", "The remaining notes are on the crystal's structure and ground state.", "Pr is calculated as trivalent, with its 4f electrons held in the core, so their moment and levels are left out. Its PAW file is pslibrary's, regenerated with an added f projector that was set by agreement with VASP.", "Pr's filled 4f level can really lie above the anions' bands, and narrow the gap greatly.", "The gap in r²SCAN is usually too narrow, unless a real 4f level lies inside it."], "caution": "Some of these results are doubtful; see the notes after them.", "values": {"host_band_gap_eV": 6.34, "stable_charges": [1, 0, -1], "transition_levels": [{"charges": "+1/0", "above_valence_band_eV": 3.69, "below_conduction_band_eV": 2.65}, {"charges": "0/-1", "above_valence_band_eV": 3.82, "below_conduction_band_eV": 2.52}], "formation_energy_with_fermi_level_at_valence_band_top_eV": {"+1": -1.04, "0": 2.65, "-1": 6.47}, "formation_energy_with_fermi_level_in_mid_gap_eV": 2.13, "growth_for_these_energies": {"favours_the_defect": "most", "chemical_potentials_from_elements_at_0_K_eV": {"Si": -0.39, "B": -0.21}, "in_equilibrium_with": ["solid PrB₆ from the Materials Project", "solid Pr₂SiO₅ (structure by analogy)", "solid Pr₂Si₂O₇ from the Materials Project"]}, "unpaired_electrons": {"+1": 0, "0": 1, "-1": 0}, "capture_of_a_carrier": {"charge_before": 0, "captures": "hole", "zero_phonon_line_eV": 3.7, "relaxation_energy_eV": 1.61, "mean_phonon_energy_meV": 74, "huang_rhys_factor": 21.8, "classical_barrier_to_nonradiative_capture_eV": 0.67, "emission_peak_if_radiative_eV": 2.08, "emission_width_at_300_K_eV": 0.86}}, "structure": {"cell": {"a": 5.799, "b": 5.074, "c": 8.178}, "sites": [["Pr", "4c", 0.2428, 0.25, 0.0846], ["B", "4c", 0.0837, 0.25, 0.7384], ["O", "4c", 0.0992, 0.25, 0.5717], ["O", "8d", 0.0878, 0.0167, 0.8234]], "relaxed_in": "r²SCAN", "starting_structure": "a calculated one from the Materials Project"}, "ground_state": {"method": "r²SCAN", "program": "our DFT code", "energy_above_hull_meV_per_atom": 0, "magnetic_order_without_4f_moments": "none"}, "notes_on_the_results": {"notes": ["At a charge of +1, it has 3 O at 1.56 Å, where B had 3 O at 1.37 Å. At a charge of 0, with one unpaired electron and 31% of the atoms' spin on one Si, it has 3 O at 1.61 Å, where B had 3 O at 1.37 Å, and lies 0.4 Å off the site. At a charge of −1, it has 3 O at 1.63 Å, where B had 3 O at 1.37 Å, and lies 0.5 Å off the site.", "At a charge of 0 the defect can capture a hole from the valence-band top, which frees 3.70 eV. The atoms then move, by 2.8 amu^½ Å in mass-weighted distance, and give 1.61 eV to phonons, so the emission peaks at 2.08 eV. Of that relaxation, 0.39 eV is the correction for the cell's size, mostly for the ions' polarisation beyond it. The motion and its forces are only those within the cell. By the forces that set off that motion, the phonons' mean energy is 74 meV, and so the Huang–Rhys factor is 22. That makes the band 0.81 eV wide at half its height in the cold, and 0.86 eV at 300 K. The two states' parabolas cross 0.67 eV up, which is the classical barrier to capture without light. Any error in HSE06's gap passes into these energies. Stiff modes rule the phonons' mean energy, so the Huang–Rhys factor is a lower bound. The hole is taken from its band's edge, though by this method it first traps itself in this crystal, by 0.58 eV, which would lower the zero-phonon line by as much. In our tests in GaN, this method's emission peaks were 0.15 to 0.9 eV too low.", "O₂ is taken as no richer than at 1000 K and 1 bar, and all else is at 0 K. With the Fermi level less than 1.04 eV above the valence-band top its energy is below zero, so it would form until it had pushed the Fermi level back. The supercell's shape and volume were held, and the strain around this Si reaches its images, so the formation energies may be too high or too low.", "The charge 0 is stable by only 0.06 eV, which is within this method's error, so it may not be stable at all. Only the nearest neighbours are listed, so longer bonds may be left out. HSE06 often makes so wide a gap too narrow, by a few tenths of an eV or, in the widest, by over 2 eV, so levels may lie further from one edge or both than is given, and one just inside the true gap may be missed. The edges' error also passes into the formation energies of charged states, and of those with a shallow or localised carrier.", "The remaining notes are on the crystal's structure and ground state.", "Only estimates put some other structures of this formula higher, so one may still be lower. They rest on stored DFT results in VASP's r²SCAN, shifted by a fit to the scale of our DFT code's r²SCAN. Only the shift depends on structures that a learned potential relaxed."], "on_the_method": {"known_error": "Twenty donors' levels were 0.15 eV from measured ones on average, but the seven deeper than 0.1 eV were 0.4 off and the worst 1.4; formation energies were 0.5 eV off for Schottky and Frenkel pairs, nearly all in halides, and a like calculation of neutral oxygen vacancies was 0.8 eV off."}}, "run_times": {"this_property": ["Our DFT code, r²SCAN single point (20 atoms, 36 k-points): 9 s on 4 vCPUs (AMD EPYC).", "Our DFT code, HSE06 single point with band energies (20 atoms, 24 k-points, bands at 1 k-point): 40 s on 16 vCPUs (AMD EPYC).", "Our DFT code, r²SCAN single point with band energies (20 atoms, 90 k-points, bands at 4 k-points): 12 s on 4 vCPUs (AMD EPYC).", "Our DFT code, r²SCAN DFPT Γ-point phonons, permittivity and Born charges with their ground state (20 atoms, 36 k-points, 144-point k-mesh for the field's response in a reduced basis): 3.3 min on 16 vCPUs (AMD EPYC).", "pydefect, finite-size charge corrections, 12 runs: 2 to 4 s each on 4 vCPUs, summing to 30 s.", "Its runs, timed or not, include those on the perfect crystal, and any on an element, but not those behind its hull of competing phases."]}}